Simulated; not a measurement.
{"formula": "Y3RuRh2", "space_group": "Cmmm", "property": "optical response and colour of a metal", "method": {"name": "r²SCAN", "program": "dft", "known_error": "In our tests on 21 metals, its reflectance near 633 nm missed the measured one by 4 percentage points in the median, but by 19 to 28 in copper, TiN and AuAl₂, and in an earlier test by 38 in VN."}, "notes": ["The spectrum is that of independent particles, without local fields or spin–orbit coupling. The free electrons' damping isn't calculated, but taken as 0.1 eV. The transitions between bands are smeared by 0.1 eV, and their lifetimes, which would smooth peaks and dips, are left out.", "A reflectance is a flat surface's at normal incidence, and the colour is that of its mirror reflection in daylight. They and ε are means over polarisations. The film is free-standing and has that mean ε, and the sunlight is AM1.5G. The sphere is far smaller than the wavelength, and a value for a range is a mean over photon energy. The dip is the lowest clear local minimum from 390 to 750 nm, and its place is only rough.", "The lowest plasmon is taken as the first energy at which ε₁ rises through zero with an ε₂ under 2, or under 5 if that zero is sharp. The strongest peak of energy loss can lie far higher. Over 8 eV ε₁ often grazes zero, so the plasmon can be many eV wide, and another zero could have counted. Its energy hasn't been tested against measurement."], "structure": {"cell": {"a": 4.818, "b": 14.451, "c": 6.812}, "sites": [["Y", "4k", 0, 0, 0.2481], ["Y", "8n", 0, 0.3325, 0.2475], ["Ru", "4i", 0, 0.1664, 0], ["Rh", "2b", 0.5, 0, 0], ["Rh", "2c", 0.5, 0, 0.5], ["Rh", "4j", 0, 0.1659, 0.5]], "relaxed_in": "r²SCAN", "starting_structure": "a calculated one from the Alexandria database"}, "values": {"unscreened_plasma_energy_of_free_electrons_eV": 4.96, "least_unscreened_plasma_energy_over_polarisations_eV": 4.89, "polarisation_of_plasmon_and_onset": "none, as they are those of the mean ε", "lowest_plasmon_eV": 11.43, "interband_onset_eV": null, "reflectance_percent": {"450 nm": 37, "550 nm": 44, "633 nm": 51, "650 nm": 53}, "permittivity_at_633_nm": {"ε1": -3.3, "ε2": 11}, "dip_in_reflectance": {"wavelength_nm": 420, "reflectance_percent": 35}, "interband_ε2": {"0.5 eV": 60, "0.75 eV": 45, "1 eV": 32, "1.25 eV": 21, "1.5 eV": 15, "2 eV": 10, "3 eV": 9.1, "5 eV": 9.4}, "plasmonic_quality_−ε1/ε2_at_633_nm": 0.31, "colour_CIELAB": {"L*": 72, "a*": 2, "b*": 9, "C*": 9}, "sunlight_absorbed_by_an_opaque_piece_percent": 41, "daylight_through_a_10_nm_film_percent": 40, "width_of_hyperbolic_range_eV": 0.0, "absorption_of_a_small_sphere_in_water_um2_per_um3": {"400 to 700 nm": 22, "700 to 1350 nm": 6.3}, "mean_interband_ε2_from_800_to_2500_nm": 32}, "ground_state": {"method": "r²SCAN", "program": "dft", "energy_above_hull_meV_per_atom": 0, "magnetic_order": "none"}, "notes_on_the_results": {"notes": ["The free electrons' plasma energy is 4.96 eV (4.9 along a, 4.9 along b and 5.0 along c). The mean ε₁ first rises through zero at 2.41 eV, but with an ε₂ of 9.9 that is too damped to count as a plasmon. The lowest zero that is sharp, or has little loss, is the plasmon at 11.43 eV.", "Up to 8 eV, the mean ε₂ of the transitions between bands has a local peak of 13 at 4.2 eV. It is already over 1 at 0.3 eV, the lowest energy that is looked at, so no onset is given. A clear window, in which it stays under 1 just above the plasmon, is looked for only where the plasmon lies under 5 eV.", "The absorption of a small sphere of it in water has no strong, clear peak between 0.5 and 5 eV, but rises to 56 μm² per μm³ by 5 eV. The sphere's plasmon needs ε₁ near −3.5 and a small ε₂.", "From 4.25 eV to 4.52 eV, ε₁ is negative for one polarisation and positive for another, and that is the widest of several such stretches. But to count as hyperbolic it has to be larger in size than ε₂ in both, and no such range is 0.05 eV wide. Within that stretch it comes nearest at 4.32 eV, where ε is 1.0 + 13i along a, 1.2 + 13i along b and −0.21 + 13i along c."]}, "run_times": {"this_property": ["r²SCAN single point with independent-particle optics (12 atoms, 270 k-points, 135-point k-mesh for the optics, 213 bands, k·p interpolation between the k-points): 2.6 min on 4 vCPUs (AMD EPYC)."]}}